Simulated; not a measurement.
{"formula": "AgCuHgGeSe4", "space_group": "I-4", "property": "electric field gradients and quadrupole couplings", "method": {"name": "r²SCAN+rVV10", "program": "dft", "known_error": "These runs use's own PAW data, which differ from the ground state's."}, "notes": ["The gradients are for atoms at rest. Vzz is the tensor's principal value of largest size. A coupling is the size of eQVzz/h, for the isotope's tabulated quadrupole moment Q (Stone, IAEA, INDC(NDS)-0833, 2021).", "Spin–orbit coupling is left out, which can move the gradients at and beside Hg. In our tests it moved some heavy elements' by next to nothing, and Bi's in Bi₂Se₃ by over half.", "We haven't compared a gradient at Hg with measurement, so the known error doesn't cover it.", "The remaining notes are on the crystal's structure and ground state.", "r²SCAN+rVV10 puts Cu's and Ag's filled d levels too high, so such a compound's gap is typically 0.6 to 1.1 eV too narrow, and can close."], "caution": "Some of these results are doubtful; see the notes after them.", "structure": {"cell": {"a": 5.891, "c": 11.251}, "sites": [["Ag", "2a", 0, 0, 0], ["Cu", "2b", 0, 0, 0.5], ["Hg", "2c", 0, 0.5, 0.25], ["Ge", "2d", 0, 0.5, 0.75], ["Se", "8g", 0.2118, 0.2559, 0.6209]], "relaxed_in": "r²SCAN+rVV10", "starting_structure": "a calculated one from the Open Quantum Materials Database"}, "values": {"sites": {"Ag": {"Vzz_1e21_V_per_m2": 0.57, "asymmetry": 0.0}, "Cu": {"Vzz_1e21_V_per_m2": -1.78, "asymmetry": 0.0, "isotope": "63Cu", "quadrupole_coupling_size_MHz": 9.47, "highest_NQR_line_MHz": 4.74}, "Hg": {"Vzz_1e21_V_per_m2": 13.0, "asymmetry": 0.0, "Vzz_axis": "along c", "isotope": "201Hg", "quadrupole_coupling_size_MHz": 122, "highest_NQR_line_MHz": 60.9}, "Ge": {"Vzz_1e21_V_per_m2": -0.17, "asymmetry": 0.0, "isotope": "73Ge", "quadrupole_coupling_size_MHz": 0.791, "highest_NQR_line_MHz": 0.132}, "Se": {"Vzz_1e21_V_per_m2": 26.8, "asymmetry": 0.61}}}, "ground_state": {"method": "r²SCAN+rVV10", "program": "dft", "energy_above_hull_meV_per_atom": 12, "magnetic_order": "none"}, "notes_on_the_results": {"notes": ["At Ag, Cu, Ge and Se, a coarser mesh of k-points may change the gradient by up to a quarter, or by 0.04 × 10²¹ V/m² where it is small."]}, "run_times": {"this_property": ["r²SCAN+rVV10 single point with electric field gradients (8 atoms, 2,000 k-points): 4.6 min on 4 vCPUs (Intel Xeon).", "r²SCAN+rVV10 single point with electric field gradients on a coarser k-mesh as a check (8 atoms, 972 k-points): 84 s on 4 vCPUs (Intel Xeon).", "Together these used 24 vCPU-minutes."]}}